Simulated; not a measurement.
{"title": "The residual resistivity of Mo (bcc) with Pt on sites of Mo, 12.0 for each 100 of all its sites", "composition, at.%": {"Mo": 88.0, "Pt": 12.0}, "the perfect crystal": "Mo (bcc), Im-3m (229)", "series": ["The residual resistivity of Mo (bcc) with Pt on sites of Mo", "The residual resistivity of Mo (bcc) with defects, about 12 for each 100 of all the crystal's sites", "The residual resistivity of metals with Pt on sites of the host, about 12 for each 100 of all the crystal's sites"], "method": "The Kubo–Greenwood formula, summed by our own script on the levels and velocities of plane-wave PAW DFT in VASP 6.6.1, in r²SCAN, PBEsol and LDA, all on structures that PBEsol relaxed at 400 eV on 2×2×2 k-points. Each method has one self-consistent run on each cell, on 8 other inequivalent k-points, at 400 eV, with a Gaussian smearing of 0.1 eV and the PBE PAW datasets Mo and Pt. The runs have no spin, and no moments were tried. A periodic cell conducts perfectly by itself, so each one's conductivity, as a mean over directions, was summed with an added scattering rate η of 0.1 to 0.5 eV (a Lorentzian's half width), and fitted to 1/(ρ + aη) + cη. The result is the cells' mean ρ, and the extrapolation is our own. The atoms are at rest, so it leaves out phonons, as well as grain boundaries, surfaces, spin–orbit coupling and localisation beyond the cell.", "structures found by": "Three supercells of different shapes each had 200 Mo sites. In each, 24 random Mo atoms were replaced by Pt. Each cell was shaken and relaxed on the learned potential PET-MAD, and PBEsol then relaxed its atoms and its cell. The disorder is frozen in, and wasn't annealed. We didn't calculate whether the crystal would hold so much, or would hold it in this form, so a real film may instead have other defects, clusters or a second phase.", "our tests": "We compared about 680 of our results with about 3 defects for each 100 sites, in PBEsol, with the dilute limit by another method and program, which they needn't match exactly. In hosts with ample carriers, about 530 defects with no spin gave a median of 0.99 times that limit, with four fifths between 0.78 and 1.22 times, and all between 0.3 and 2.5. Another 70 weak scatterers, whose limit is under 5 µΩ·cm, gave 0.8 to 2.3 times, and 34 that were run with spin 0.2 to 1.9. In semimetals and other hosts with few carriers, 46 gave 0.1 to 3.3 times. That leaves out the cases that we call unresolved and ten whose guests lay in another place, and no larger amount was compared. The functionals share these errors, so their spread is no bound on them.", "lab check": "This method narrowly passed its lab check on crystals. r²SCAN (or PBEsol, for three with moments) was off by a factor of 1.32 on average, where our limit for passing is 1.35, against the measured residual resistivities of 21 crystals with 2 to 26% of vacancies or solutes. It gave 0.6 to 1.3 times the measured value, but 3.5 times for one nitride whose perfect crystal is unstable. It put in the right order all ten pairs that differ only in amount, and whose measured values differ by over 20%. None had interstitials or exchanged atoms, and none was of NiAl, TiN, Ru, Mo, Rh or Ir.", "results": {"r²SCAN": {"the residual resistivity, in µΩ·cm": 55.7, "the same from each cell alone, µΩ·cm": [58.5, 54.6, 54.1], "the same from η of 0.2 to 0.6 eV, µΩ·cm": 56.7, "the same for the perfect crystal, which should give zero, µΩ·cm": 0.1, "states at the Fermi level, per eV and atom": 0.69, "the perfect crystal's states there": 0.52}, "PBEsol": {"the residual resistivity, in µΩ·cm": 55.0, "the same from each cell alone, µΩ·cm": [57.2, 54.1, 53.6], "the same from η of 0.2 to 0.6 eV, µΩ·cm": 55.8, "the same for the perfect crystal, which should give zero, µΩ·cm": 0.1, "states at the Fermi level, per eV and atom": 0.75, "the perfect crystal's states there": 0.57}, "LDA": {"the residual resistivity, in µΩ·cm": 54.3, "the same from each cell alone, µΩ·cm": [56.5, 53.4, 52.9], "the same from η of 0.2 to 0.6 eV, µΩ·cm": 55.1, "the same for the perfect crystal, which should give zero, µΩ·cm": 0.1, "states at the Fermi level, per eV and atom": 0.75, "the perfect crystal's states there": 0.57}}, "the methods' range, as % of their mean": 3, "the resistivity over the number of defects for each 100 of all the sites, µΩ·cm": {"r²SCAN": 4.6, "PBEsol": 4.6, "LDA": 4.5}, "each element's rough share of the states at the Fermi level within the atoms' spheres, in r²SCAN, %": {"Mo": 87, "Pt": 13}, "the relaxed cells, in PBEsol": {"density, g/cm³": 11.8, "the perfect crystal's density, g/cm³": 10.5, "swelling over the perfect crystal with as many sites, % by volume (unsure by 0.5 points or more)": -0.1, "the largest principal strain of any cell against the perfect crystal, at equal volumes, % (unsure by up to 2 points)": 0.5, "rms move of the atoms from their sites, Å": 0.11, "shortest and typical distance from an atom of the first element to the nearest of the second, Å": {"Pt–Pt": [2.69, 3.08], "Pt–Mo": [2.56, 2.69], "Mo–Mo": [2.5, 2.64]}}, "the first cell": {"vectors, Å": [[-3.113, -6.241, -12.545], [3.102, -12.465, 6.267], [-14.0, -1.566, 4.705]], "atoms, Å": [["Mo", -9.44, -18.69, -3.21], ["Mo", -7.87, -17.16, -4.72], ["Mo", -6.36, -15.63, -6.21], ["Mo", -6.28, -18.72, -3.16], ["Mo", -4.73, -17.13, -4.67], ["Mo", -3.15, -15.61, -6.23], ["Mo", -1.52, -17.14, -4.68], ["Mo", -14.02, -14.05, -4.63], ["Mo", -14.0, -17.15, -1.49], ["Mo", -12.39, -15.77, -3.19], ["Mo", -10.83, -14.04, -4.57], ["Mo", -9.4, -12.47, -6.35], ["Mo", -7.72, -10.94, -7.84], ["Mo", -6.2, -9.33, -9.4], ["Mo", -4.67, -7.78, -11.03], ["Mo", -10.91, -17.22, -1.54], ["Mo", -7.78, -13.99, -4.71], ["Mo", -6.27, -12.43, -6.23], ["Mo", -4.7, -10.95, -7.83], ["Mo", -3.13, -9.33, -9.43], ["Mo", -7.77, -17.26, -1.53], ["Mo", -6.32, -15.59, -3.09], ["Mo", -4.7, -14.02, -4.74], ["Mo", -3.12, -12.46, -6.27], ["Mo", -1.63, -10.92, -7.91], ["Mo", -4.69, -17.15, -1.57], ["Mo", -3.18, -15.59, -3.15], ["Mo", -1.62, -14.07, -4.8], ["Mo", -0.08, -15.45, -3.11], ["Mo", -15.54, -9.27, -6.18], ["Mo", -14.03, -7.85, -7.83], ["Mo", -14.02, -10.9, -4.72], ["Mo", -12.37, -9.45, -6.23], ["Mo", -10.97, -7.83, -7.86], ["Mo", -12.41, -12.5, -3.28], ["Mo", -10.83, -10.92, -4.61], ["Mo", -7.73, -7.76, -7.88], ["Mo", -6.24, -6.21, -9.42], ["Mo", -12.39, -15.75, 0.0], ["Mo", -11.02, -14.03, -1.52], ["Mo", -9.31, -12.53, -3.12], ["Mo", -7.77, -10.93, -4.65], ["Mo", -6.3, -9.36, -6.27], ["Mo", -4.63, -7.81, -7.84], ["Mo", -3.2, -6.23, -9.33], ["Mo", -10.83, -17.12, 1.62], ["Mo", -9.32, -15.6, -0.05], ["Mo", -7.73, -13.97, -1.51], ["Mo", -6.19, -12.47, -3.1], ["Mo", -4.68, -10.92, -4.67], ["Mo", -3.18, -9.4, -6.24], ["Mo", -7.77, -17.19, 1.51], ["Mo", -6.23, -15.62, 0.04], ["Mo", -4.67, -14.03, -1.59], ["Mo", -3.07, -12.45, -3.12], ["Mo", -1.62, -10.93, -4.75], ["Mo", -3.14, -15.58, -0.01], ["Mo", -1.61, -14.04, -1.56], ["Mo", -0.01, -15.51, -0.01], ["Mo", -13.9, -7.82, -4.57], ["Mo", -12.51, -6.3, -6.29], ["Mo", -14.0, -11.22, -1.63], ["Mo", -12.49, -9.44, -3.04], ["Mo", -10.91, -7.8, -4.67], ["Mo", -9.35, -6.34, -6.28], ["Mo", -12.4, -12.43, -0.02], ["Mo", -10.84, -10.96, -1.6], ["Mo", -9.33, -9.33, -3.16], ["Mo", -7.76, -7.77, -4.66], ["Mo", -6.22, -6.25, -6.28], ["Mo", -4.68, -4.66, -7.83], ["Mo", -12.37, -15.61, 3.15], ["Mo", -10.96, -14.03, 1.56], ["Mo", -9.34, -12.48, -0.01], ["Mo", -7.76, -10.9, -1.55], ["Mo", -6.22, -9.35, -3.13], ["Mo", -4.69, -7.83, -4.76], ["Mo", -3.09, -6.17, -6.17], ["Mo", -9.29, -15.57, 3.1], ["Mo", -7.82, -14.0, 1.53], ["Mo", -6.19, -12.47, 0.03], ["Mo", -4.64, -10.91, -1.56], ["Mo", -3.11, -9.28, -3.15], ["Mo", -1.42, -7.91, -4.85], ["Mo", -4.67, -14.02, 1.5], ["Mo", -3.06, -12.45, 0.04], ["Mo", -1.57, -10.88, -1.56], ["Mo", -0.04, -9.49, -3.15], ["Mo", -1.58, -14.12, 1.59], ["Mo", 1.56, -14.05, 1.68], ["Mo", -15.62, -6.23, -3.22], ["Mo", -12.37, -6.19, -3.18], ["Mo", -10.89, -7.78, -1.61], ["Mo", -9.29, -6.17, -3.11], ["Mo", -7.74, -4.72, -4.74], ["Mo", -12.39, -12.38, 3.12], ["Mo", -10.85, -10.91, 1.56], ["Mo", -9.38, -9.35, -0.05], ["Mo", -7.78, -7.78, -1.55], ["Mo", -6.14, -6.23, -3.1], ["Mo", -4.7, -4.67, -4.73], ["Mo", -10.98, -14.01, 4.69], ["Mo", -9.34, -12.47, 3.1], ["Mo", -7.79, -10.89, 1.58], ["Mo", -6.24, -9.37, 0.01], ["Mo", -4.66, -7.83, -1.56], ["Mo", -1.59, -4.57, -4.71], ["Mo", -9.37, -15.58, 6.23], ["Mo", -7.94, -14.03, 4.66], ["Mo", -6.19, -12.51, 3.2], ["Mo", -4.71, -10.95, 1.56], ["Mo", -3.08, -9.3, -0.02], ["Mo", -1.41, -7.83, -1.57], ["Mo", -4.53, -14.14, 4.77], ["Mo", -1.59, -10.84, 1.55], ["Mo", 0.03, -9.45, 0.07], ["Mo", -1.45, -14.07, 4.75], ["Mo", -0.14, -12.44, 3.09], ["Mo", -12.41, -12.44, 6.36], ["Mo", -14.0, -4.69, -1.57], ["Mo", -14.13, -7.8, 1.52], ["Mo", -12.44, -6.27, 0.03], ["Mo", -10.91, -4.72, -1.54], ["Mo", -11.0, -7.86, 1.42], ["Mo", -9.33, -6.21, 0.04], ["Mo", -7.71, -4.72, -1.51], ["Mo", -6.28, -3.11, -3.13], ["Mo", -9.41, -9.24, 3.04], ["Mo", -7.78, -7.81, 1.51], ["Mo", -6.14, -6.25, 0.09], ["Mo", -4.65, -4.69, -1.57], ["Mo", -3.19, -3.2, -3.15], ["Mo", -10.95, -14.02, 7.74], ["Mo", -9.22, -12.48, 6.32], ["Mo", -7.88, -10.85, 4.66], ["Mo", -6.26, -9.31, 3.19], ["Mo", -4.64, -7.96, 1.56], ["Mo", -1.49, -4.61, -1.57], ["Mo", -7.76, -14.13, 7.87], ["Mo", -4.73, -10.86, 4.73], ["Mo", -3.17, -9.47, 3.11], ["Mo", -1.51, -7.84, 1.69], ["Mo", -0.1, -6.22, 0.06], ["Mo", -3.17, -12.47, 6.22], ["Mo", -1.51, -10.82, 4.77], ["Mo", -0.01, -9.4, 3.13], ["Mo", -0.04, -12.43, 6.28], ["Mo", 1.65, -10.89, 4.71], ["Mo", -13.98, -4.73, 1.55], ["Mo", -12.41, -6.28, 3.14], ["Mo", -10.98, -4.6, 1.51], ["Mo", -9.34, -3.09, -0.08], ["Mo", -12.49, -9.29, 6.32], ["Mo", -10.94, -7.83, 4.79], ["Mo", -7.78, -4.66, 1.57], ["Mo", -6.2, -3.11, 0.02], ["Mo", -10.8, -10.87, 7.64], ["Mo", -9.19, -9.13, 6.28], ["Mo", -7.95, -7.71, 4.47], ["Mo", -4.68, -4.52, 1.56], ["Mo", -3.1, -3.2, 0.04], ["Mo", -7.67, -10.78, 7.72], ["Mo", -4.45, -7.74, 4.69], ["Mo", -3.18, -6.19, 2.99], ["Mo", -1.51, -4.61, 1.6], ["Mo", 0.06, -3.11, 0.03], ["Mo", -0.04, -6.18, 3.13], ["Mo", -12.54, -3.08, 3.15], ["Mo", -12.33, -6.21, 6.27], ["Mo", -10.91, -4.64, 4.72], ["Mo", -9.38, -3.16, 3.1], ["Mo", -7.78, -1.58, 1.62], ["Mo", -7.89, -4.69, 4.56], ["Mo", -6.23, -3.16, 3.21], ["Mo", -4.68, -1.51, 1.57], ["Mo", -0.01, -18.66, -6.22], ["Pt", -1.52, -14.18, -7.89], ["Pt", -12.38, -12.49, -6.18], ["Pt", -12.42, -18.74, 0.17], ["Pt", -9.27, -15.56, -2.94], ["Pt", -13.92, -14.06, -1.63], ["Pt", -9.33, -9.37, -6.34], ["Pt", -1.55, -7.86, -7.73], ["Pt", -0.01, -12.49, -3.17], ["Pt", -6.24, -15.6, 3.15], ["Pt", 0.02, -12.49, 0.07], ["Pt", -14.0, -7.61, -1.64], ["Pt", -12.57, -9.45, -0.16], ["Pt", -3.04, -6.37, -3.24], ["Pt", -3.08, -12.44, 3.23], ["Pt", -12.51, -9.35, 3.17], ["Pt", -10.76, -10.84, 4.81], ["Pt", -3.1, -6.27, 0.09], ["Pt", -6.26, -12.61, 6.15], ["Pt", -9.57, -6.25, 2.94], ["Pt", -6.08, -6.3, 3.07], ["Pt", -1.57, -1.55, -1.6], ["Pt", -9.33, -12.43, 9.25], ["Pt", -6.29, -9.08, 6.07], ["Pt", -1.67, -7.78, 4.68]]}, "run_times": ["relaxations with the learned potential PET-MAD, and not DFT, 4 runs (200 atoms): 26 to 41 s each on 4 vCPUs (AMD EPYC).", "PBEsol relaxation, in VASP, 8 runs (200 atoms): 509 to 6,834 s each on 32 vCPUs (AMD EPYC, Intel Xeon).", "r²SCAN single point with optical matrix elements, in VASP, 6 runs (200 atoms): 2,181 to 4,675 s each on 32 vCPUs (AMD EPYC).", "PBEsol single point with optical matrix elements, in VASP, 6 runs (200 atoms): 1,168 to 3,985 s each on 32 vCPUs (AMD EPYC, Intel Xeon).", "LDA single point with optical matrix elements, in VASP, 6 runs (200 atoms): 1,130 to 6,027 s each on 32 vCPUs (AMD EPYC)."]}